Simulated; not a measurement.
{"material": "Ag(001) on WO₂(111) (tugarinovite structure)", "family": "metal films on metallic oxides", "design": {"metal": "Ag(001)", "substrate": "WO2(111)"}, "interface": "Ag(001) on WO₂(111) (tugarinovite structure)", "metal_structure": "fcc", "model": "A clean film on a clean face, at 0 K. It is strained to a common cell with at least six of its atoms to a layer, and never to a smaller one or a multiple of that, even where the two lattices match, so it usually meets the face at many different sites. The work of adhesion is the work to part them, or twice the metal's surface energy if that is less. The contact angle follows from it by the Young–Dupré equation.", "method": "r²SCAN+rVV10 with PAW at 450 eV, in the DFT code. The learned potential PET-MAD searched for the face's reconstruction and the film's placing, and DFT relaxed the lowest that it found, with the ceramic's lower half held and the film's outer layers rigid. There is no dipole correction. Each material's crystal and surface energy, and an insulator's band edges, were calculated once beforehand, and aren't among this design's timed runs.", "check_against_measurements": {"summary": "No measurement of wetting was found for these crystals, so the values are unchecked. On insulating oxides and halides, the same method's changes were 0.73 J/m² off, against 0.84 for predicting none.", "properties": {}}, "known_limit": "There is no Hubbard U, and no spin unless the metal is a magnet, so the oxide's metal ions at the cut face may be poorly described.", "warnings": ["To fit the cell, the film is strained by over 7% in one direction, far more than a thick film would hold. The work to part is that strained film's, while the metal's surface energy, which sets the contact angle and caps the work of adhesion, is the unstrained one."], "work_of_adhesion_J_per_m2": 1.18, "work_to_part_J_per_m2": 1.18, "work_to_part_before_sides_relax_J_per_m2": 1.49, "work_to_part_by_PET_MAD_J_per_m2": 0.88, "given_back_as_sides_relax_J_per_m2": {"film": 0.07, "ceramic": 0.23}, "contact_angle_degrees": 95, "metal_surface_energy_J_per_m2": 1.29, "ceramic_surface_energy_mean_of_both_faces_J_per_m2": 2.12, "first_layer_above_highest_ceramic_atom_angstrom": 2.03, "first_layer_to_nearest_ceramic_atom": {"Ag–O": {"least_angstrom": 2.3, "mean_angstrom": 2.67, "film_atoms": 13, "film_atoms_near_the_least": 8, "near_means_within_angstrom": 0.35}, "Ag–W": {"least_angstrom": 2.84, "mean_angstrom": 3.07, "film_atoms": 13, "film_atoms_near_the_least": 10, "near_means_within_angstrom": 0.35}}, "in_the_top_angstrom_of_a_cell_of_the_bare_face": "4 O and 4 W", "area_angstrom2": 109.7, "film_principal_strains": [0.0798, -0.0592], "angle_as_laid_between_film_shortest_in_plane_bond_and_face_shortest_repeat_degrees": 33.3, "k_mesh": [3, 2, 1], "crystals": ["WO₂ is indexed in P21/c, with a = 5.550 Å, b = 4.898 Å, c = 5.660 Å, β = 120.7°, as DFT relaxed it. It started from the Crystallography Open Database's entry 1548686, which PET-MAD relaxed first."], "structure_relaxed_by_PET_MAD": {"cell_angstrom": [[9.744, 0.0, 0.0], [0.127, 11.256, 0.0], [0.0, 0.0, 27.653]], "elements": ["O", "O", "O", "O", "O", "O", "O", "O", "W", "W", "W", "W", "W", "W", "W", "W", "O", "O", "O", "O", "O", "O", "O", "O", "O", "O", "O", "O", "O", "O", "O", "O", "W", "W", "W", "W", "W", "W", "W", "W", "O", "O", "O", "O", "O", "O", "O", "O", "O", "O", "O", "O", "O", "O", "O", "O", "W", "W", "W", "W", "W", "W", "W", "W", "O", "O", "O", "O", "O", "O", "O", "O", "O", "O", "O", "O", "O", "O", "O", "O", "W", "W", "W", "W", "W", "W", "W", "W", "O", "O", "O", "O", "O", "O", "O", "O", "Ag", "Ag", "Ag", "Ag", "Ag", "Ag", "Ag", "Ag", "Ag", "Ag", "Ag", "Ag", "Ag", "Ag", "Ag", "Ag", "Ag", "Ag", "Ag", "Ag", "Ag", "Ag", "Ag", "Ag", "Ag", "Ag", "Ag", "Ag", "Ag", "Ag", "Ag", "Ag", "Ag", "Ag", "Ag", "Ag", "Ag", "Ag", "Ag", "Ag", "Ag", "Ag", "Ag", "Ag", "Ag", "Ag", "Ag", "Ag", "Ag", "Ag", "Ag", "Ag"], "positions_angstrom": [[8.556, 10.557, 5.549], [3.621, 4.929, 5.549], [3.515, 7.696, 5.564], [8.324, 2.068, 5.564], [3.521, 2.127, 5.54], [8.456, 7.755, 5.54], [3.762, 10.518, 5.5], [8.57, 4.89, 5.5], [7.28, 0.528, 6.347], [2.472, 6.156, 6.347], [4.708, 8.926, 6.296], [9.516, 3.298, 6.296], [4.653, 3.402, 6.317], [9.588, 9.03, 6.317], [2.529, 0.549, 6.277], [7.464, 6.177, 6.277], [5.902, 1.89, 6.783], [1.093, 7.518, 6.783], [6.139, 10.281, 6.818], [1.204, 4.653, 6.818], [1.343, 10.324, 6.73], [6.152, 4.696, 6.73], [5.966, 7.451, 6.776], [1.031, 1.823, 6.776], [3.743, 9.395, 7.881], [8.551, 3.767, 7.881], [3.498, 0.993, 7.881], [8.433, 6.621, 7.881], [8.269, 0.96, 7.936], [3.46, 6.588, 7.936], [3.657, 3.821, 7.915], [8.592, 9.449, 7.915], [2.433, 10.708, 8.442], [7.242, 5.08, 8.442], [4.844, 2.312, 8.478], [9.779, 7.94, 8.478], [4.866, 7.832, 8.479], [9.675, 2.204, 8.479], [7.2, 10.694, 8.521], [2.264, 5.066, 8.521], [1.027, 0.608, 9.221], [5.963, 6.236, 9.221], [6.224, 3.53, 9.251], [1.415, 9.157, 9.251], [6.122, 9.029, 9.259], [1.187, 3.401, 9.259], [5.734, 0.668, 9.335], [0.926, 6.296, 9.335], [3.769, 2.286, 10.24], [8.702, 7.912, 10.24], [8.276, 10.687, 10.259], [3.341, 5.061, 10.256], [3.434, 10.688, 10.259], [8.24, 5.061, 10.256], [3.818, 7.857, 10.244], [8.628, 2.225, 10.244], [7.281, 9.047, 11.078], [2.343, 3.425, 11.07], [4.774, 6.215, 11.062], [9.584, 0.58, 11.064], [4.688, 0.643, 11.094], [9.619, 6.27, 11.098], [2.46, 9.055, 11.094], [7.264, 3.424, 11.084], [5.922, 10.328, 11.607], [0.987, 4.706, 11.607], [6.153, 7.488, 11.586], [1.227, 1.853, 11.575], [6.097, 1.896, 11.611], [1.279, 7.529, 11.616], [1.082, 10.301, 11.604], [5.879, 4.672, 11.604], [8.491, 1.01, 12.642], [3.659, 6.632, 12.63], [3.537, 9.45, 12.726], [8.335, 3.844, 12.685], [8.386, 9.456, 12.685], [3.436, 3.822, 12.694], [3.611, 1.026, 12.75], [8.531, 6.655, 12.737], [7.131, 2.306, 13.332], [2.309, 7.918, 13.338], [4.944, 10.777, 13.31], [9.731, 5.138, 13.32], [4.854, 5.122, 13.312], [9.794, 10.74, 13.322], [2.188, 2.314, 13.301], [7.129, 7.953, 13.318], [5.883, 3.582, 13.924], [1.08, 9.203, 13.98], [6.085, 0.77, 13.943], [1.253, 6.391, 13.942], [1.193, 0.743, 13.908], [6.077, 6.405, 13.953], [5.934, 9.226, 13.984], [0.957, 3.552, 13.954], [13.316, 15.876, 15.86], [12.73, 13.259, 16.024], [11.654, 10.751, 16.081], [10.889, 8.1, 16.208], [10.256, 16.706, 16.199], [9.032, 14.262, 15.717], [8.655, 11.565, 15.883], [8.1, 8.921, 15.908], [7.625, 17.531, 15.881], [6.414, 15.045, 16.204], [15.431, 12.369, 16.198], [14.338, 9.863, 16.01], [13.735, 18.518, 15.787], [15.072, 16.823, 18.009], [14.333, 14.191, 18.137], [13.54, 11.561, 18.132], [12.79, 8.94, 18.111], [12.191, 17.579, 18.069], [11.42, 14.984, 18.018], [10.498, 12.491, 17.967], [9.753, 9.885, 18.072], [9.094, 18.515, 18.109], [8.357, 15.876, 18.096], [7.633, 13.253, 18.06], [6.847, 10.637, 18.04], [6.023, 8.092, 17.875], [13.235, 15.893, 20.116], [12.456, 13.295, 20.116], [11.678, 10.698, 20.116], [10.899, 8.1, 20.116], [10.247, 16.758, 20.116], [9.468, 14.161, 20.116], [8.689, 11.564, 20.116], [7.91, 8.966, 20.116], [7.258, 17.624, 20.116], [6.48, 15.027, 20.116], [15.445, 12.429, 20.116], [14.666, 9.832, 20.116], [14.014, 18.49, 20.116], [15.119, 16.759, 22.153], [14.34, 14.161, 22.153], [13.561, 11.564, 22.153], [12.782, 8.966, 22.153], [12.13, 17.624, 22.153], [11.352, 15.027, 22.153], [10.573, 12.429, 22.153], [9.794, 9.832, 22.153], [9.142, 18.49, 22.153], [8.363, 15.893, 22.153], [7.584, 13.295, 22.153], [6.806, 10.698, 22.153], [6.027, 8.1, 22.153]]}, "structure_relaxed_by_DFT": {"cell_angstrom": [[9.744, 0.0, 0.0], [0.127, 11.256, 0.0], [0.0, 0.0, 27.653]], "elements": ["O", "O", "O", "O", "O", "O", "O", "O", "W", "W", "W", "W", "W", "W", "W", "W", "O", "O", "O", "O", "O", "O", "O", "O", "O", "O", "O", "O", "O", "O", "O", "O", "W", "W", "W", "W", "W", "W", "W", "W", "O", "O", "O", "O", "O", "O", "O", "O", "O", "O", "O", "O", "O", "O", "O", "O", "W", "W", "W", "W", "W", "W", "W", "W", "O", "O", "O", "O", "O", "O", "O", "O", "O", "O", "O", "O", "O", "O", "O", "O", "W", "W", "W", "W", "W", "W", "W", "W", "O", "O", "O", "O", "O", "O", "O", "O", "Ag", "Ag", "Ag", "Ag", "Ag", "Ag", "Ag", "Ag", "Ag", "Ag", "Ag", "Ag", "Ag", "Ag", "Ag", "Ag", "Ag", "Ag", "Ag", "Ag", "Ag", "Ag", "Ag", "Ag", "Ag", "Ag", "Ag", "Ag", "Ag", "Ag", "Ag", "Ag", "Ag", "Ag", "Ag", "Ag", "Ag", "Ag", "Ag", "Ag", "Ag", "Ag", "Ag", "Ag", "Ag", "Ag", "Ag", "Ag", "Ag", "Ag", "Ag", "Ag"], "positions_angstrom": [[8.556, 10.557, 5.549], [3.621, 4.929, 5.549], [3.515, 7.696, 5.564], [8.324, 2.068, 5.564], [3.521, 2.127, 5.54], [8.456, 7.755, 5.54], [3.762, 10.518, 5.5], [8.57, 4.89, 5.5], [7.28, 0.528, 6.347], [2.472, 6.156, 6.347], [4.708, 8.926, 6.296], [9.516, 3.298, 6.296], [4.653, 3.402, 6.317], [9.588, 9.03, 6.317], [2.529, 0.549, 6.277], [7.464, 6.177, 6.277], [5.902, 1.89, 6.783], [1.093, 7.518, 6.783], [6.139, 10.281, 6.818], [1.204, 4.653, 6.818], [1.343, 10.324, 6.73], [6.152, 4.696, 6.73], [5.966, 7.451, 6.776], [1.031, 1.823, 6.776], [3.743, 9.395, 7.881], [8.551, 3.767, 7.881], [3.498, 0.993, 7.881], [8.433, 6.621, 7.881], [8.269, 0.96, 7.936], [3.46, 6.588, 7.936], [3.657, 3.821, 7.915], [8.592, 9.449, 7.915], [2.433, 10.708, 8.442], [7.242, 5.08, 8.442], [4.844, 2.312, 8.478], [9.779, 7.94, 8.478], [4.866, 7.832, 8.479], [9.675, 2.204, 8.479], [7.2, 10.694, 8.521], [2.264, 5.066, 8.521], [1.027, 0.608, 9.221], [5.963, 6.236, 9.221], [6.224, 3.53, 9.251], [1.415, 9.157, 9.251], [6.122, 9.029, 9.259], [1.187, 3.401, 9.259], [5.734, 0.668, 9.335], [0.926, 6.296, 9.335], [3.764, 2.291, 10.253], [8.699, 7.918, 10.254], [8.269, 10.699, 10.273], [3.334, 5.07, 10.272], [3.43, 10.701, 10.269], [8.237, 5.072, 10.265], [3.814, 7.874, 10.251], [8.624, 2.243, 10.251], [7.274, 9.052, 11.07], [2.335, 3.425, 11.068], [4.768, 6.22, 11.055], [9.582, 0.589, 11.056], [4.68, 0.643, 11.093], [9.613, 6.268, 11.089], [2.451, 9.061, 11.087], [7.256, 3.431, 11.078], [5.912, 10.319, 11.631], [0.974, 4.691, 11.622], [6.141, 7.492, 11.605], [1.216, 1.852, 11.6], [6.093, 1.893, 11.631], [1.284, 7.517, 11.632], [1.071, 10.3, 11.617], [5.877, 4.676, 11.618], [8.499, 1.03, 12.641], [3.672, 6.649, 12.634], [3.503, 9.461, 12.719], [8.306, 3.847, 12.694], [8.357, 9.472, 12.686], [3.408, 3.843, 12.692], [3.62, 1.047, 12.733], [8.54, 6.668, 12.715], [7.127, 2.31, 13.308], [2.303, 7.925, 13.31], [4.922, 10.782, 13.289], [9.715, 5.145, 13.288], [4.831, 5.134, 13.297], [9.769, 10.756, 13.304], [2.198, 2.324, 13.292], [7.136, 7.954, 13.292], [5.84, 3.538, 13.907], [1.034, 9.154, 13.943], [6.099, 0.724, 13.928], [1.27, 6.33, 13.931], [1.212, 0.694, 13.905], [6.112, 6.361, 13.926], [5.886, 9.174, 13.951], [0.903, 3.503, 13.929], [13.305, 15.87, 15.851], [12.645, 13.296, 16.064], [11.8, 10.73, 16.006], [10.926, 8.131, 16.152], [10.247, 16.768, 16.144], [9.182, 14.255, 15.749], [8.617, 11.603, 15.86], [8.099, 8.957, 15.899], [7.539, 17.573, 15.927], [6.497, 15.014, 16.131], [15.374, 12.391, 16.129], [14.519, 9.798, 16.055], [13.806, 18.499, 15.775], [15.102, 16.809, 17.915], [14.361, 14.194, 18.061], [13.565, 11.552, 18.066], [12.802, 8.936, 18.034], [12.205, 17.581, 18.0], [11.383, 15.003, 17.961], [10.525, 12.479, 17.89], [9.789, 9.899, 17.984], [9.133, 18.524, 18.043], [8.384, 15.876, 18.027], [7.632, 13.257, 17.987], [6.845, 10.648, 17.974], [6.085, 8.07, 17.887], [13.25, 15.888, 20.004], [12.471, 13.291, 20.004], [11.693, 10.693, 20.004], [10.914, 8.096, 20.004], [10.262, 16.754, 20.004], [9.483, 14.156, 20.004], [8.704, 11.559, 20.004], [7.926, 8.962, 20.004], [7.274, 17.62, 20.004], [6.495, 15.022, 20.004], [15.46, 12.425, 20.004], [14.681, 9.827, 20.004], [14.029, 18.486, 20.004], [15.134, 16.754, 22.041], [14.355, 14.156, 22.041], [13.576, 11.559, 22.041], [12.798, 8.962, 22.041], [12.146, 17.62, 22.041], [11.367, 15.022, 22.041], [10.588, 12.425, 22.041], [9.809, 9.827, 22.041], [9.157, 18.486, 22.041], [8.378, 15.888, 22.041], [7.6, 13.291, 22.041], [6.821, 10.693, 22.041], [6.042, 8.096, 22.041]]}, "run_times": ["search of a film's placings with PET-MAD (148 atoms): 119 s on 16 vCPUs (AMD EPYC).", "r²SCAN+rVV10 relaxation of a slab, 5 runs (52 to 148 atoms): 41 to 318 s each on 16 vCPUs (AMD EPYC)."]}